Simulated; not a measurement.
{"formula": "Ag8OF6", "space_group": "R-3", "property": "relaxed structure and formation energy", "method": {"name": "r²SCAN", "program": "dft", "known_error": "On oxides and halides in our tests, it missed measured formation enthalpies by 0.07 eV per atom and volumes by 1% on average. Its competing phases and elements may have used any of our builds. Put on one zero, their energies agreed within 0.13 meV per atom in nine of ten, but about one magnetic run in fifty ended in another state."}, "notes": ["A learned potential took the relaxation's first steps, and DFT finished it. No distortion of lower symmetry was looked for, except any that an order of spins or orbitals brings, so the crystal may be unstable against one.", "The hull is built from a list of measured and predicted phases of these elements, in the same method. Most of those were relaxed by a learned potential and then loosely by DFT, which in a few left the potential's cell as it was.", "In our tests the cohesive energies of 22 transition metals missed by 0.4 eV per atom on average, and a compound carries its elements' errors in proportion.", "A label such as Ag1 counts that element's sites, in the structure's order.", "The formation energy is relative to fcc Ag, O₂ molecules and F₂ molecules.", "Our list of phases has no other structure of this formula, so none was compared.", "r²SCAN puts Cu's and Ag's filled d levels too high, so such a compound's gap is typically 1 to 2 eV too narrow, and can close."], "caution": "Some of these results are doubtful; see the notes after them.", "values": {"formation_energy_eV_per_atom": -0.937, "energy_above_hull_meV_per_atom": 32, "cohesive_energy_eV_per_atom": 3.01, "band_gap_eV": 0.0, "states_at_fermi_level_per_eV_per_atom": 0.07, "unenhanced_sommerfeld_coefficient_mJ_per_K2_per_mol_of_atoms": 0.17, "density_g_per_cm3": 7.36, "volume_Å3_per_atom": 14.94, "magnetic_order": "none", "dimensions_of_bonding": 3, "is_polar": false, "nearest_neighbours_Å": {"Ag–F": 2.18, "Ag–O": 2.25}, "neighbours": {"Ag1": "3 F at 2.30 Å and 4 Ag (3 at 2.85 and 1 at 2.96 Å)", "Ag2": "3 F (1 at 2.18, 1 at 2.45 and 1 at 2.50 Å), 1 O at 2.25 Å and 4 Ag (1 at 2.85, 1 at 2.91 and 2 at 3.00 Å)", "O": "6 Ag at 2.25 Å", "F": "4 Ag at 2.18 to 2.50 Å"}, "lowest_mixture_of_other_formulas": [{"formula": "Ag5F4", "space_group": "C2/m", "share_of_atoms": 0.9, "formation_energy_eV_per_atom": -1.064, "structure_is_from": "our own calculations"}, {"formula": "AgO", "space_group": "P2_1/c", "share_of_atoms": 0.067, "formation_energy_eV_per_atom": -0.156, "structure_is_from": "the Materials Project"}, {"formula": "O2", "space_group": "C2/m", "share_of_atoms": 0.033, "formation_energy_eV_per_atom": -0.028, "structure_is_from": "the Materials Project"}], "energy_above_that_mixture_meV_per_atom": 32}, "structure": {"cell": {"a": 8.66, "c": 10.352}, "sites": [["Ag", "6c", 0, 0, 0.3573], ["Ag", "18f", 0.014, 0.2067, 0.1382], ["O", "3a", 0, 0, 0], ["F", "18f", 0.0169, 0.2708, 0.6132]], "relaxed_in": "r²SCAN", "before_relaxation": {"source": "a calculated one from the Alexandria database", "space_group": "R-3", "cell": {"a": 8.81, "c": 10.615}, "sites": [["Ag", "6c", 0, 0, 0.3527], ["Ag", "18f", 0.0143, 0.2075, 0.1367], ["O", "3a", 0, 0, 0], ["F", "18f", 0.0175, 0.2707, 0.6112]]}}, "notes_on_the_results": {"notes": ["The states at the Fermi level are averaged over about 0.1 eV. Its bands overlap so little that this average may be what gives it most of them, so they and the Sommerfeld coefficient are only rough.", "Through its 3 F, Ag1 shares corners with 9 Ag (Ag–F–Ag 103 to 124°). Through its 1 O and 3 F, Ag2 shares edges with 2 Ag, and corners with 10 Ag (Ag–O/F–Ag 84 to 180°).", "The relaxed crystal is itself among the listed phases, one from Alexandria.", "No lower state came from starting with parallel or opposed spins.", "It has no gap, as the valence and conduction bands overlap, by at least 0.11 eV."]}, "run_times": {"relaxation_and_ground_state": ["The learned potential PET-MAD, first guess at the structure, which DFT may not use (15 atoms): 13 s on 4 vCPUs (AMD EPYC).", "r²SCAN single point, 10 runs (15 atoms): from 10 s (108 k-points, light settings) to 30 s (108 k-points, spin-polarised, light settings) on 4 vCPUs (AMD EPYC), summing to 2.4 min.", "r²SCAN single point, 5 runs: from 7 s (30 atoms, 50 k-points, spin-polarised, light settings) to 26 s (30 atoms, 64 k-points, spin-polarised, light settings) on 16 vCPUs (AMD EPYC), summing to 64 s.", "r²SCAN relaxation (15 atoms, 196 k-points, 5 steps): 12 s on 16 vCPUs (AMD EPYC).", "r²SCAN single point with band energies, 3 runs (15 atoms, 250 k-points): from 9 s (bands at 17 k-points) to 18 s (bands at 586 k-points) on 16 vCPUs (AMD EPYC), summing to 40 s.", "Together these used 41 vCPU-minutes."]}}